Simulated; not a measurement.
{"what": "The passage of one Ca atom through monolayer 1H-WSe₂ with two Se vacancies, one in each face and as close as they can be.", "series": ["Metals through monolayer 1H-WSe₂ with two Se vacancies, one in each face and as close as they can be (the metal changes)", "Ca through openings in monolayer 1H-WSe₂ (the opening changes)", "Ca through sheets with two chalcogen vacancies, one in each face and as close as they can be (the sheet changes)"], "method": "Plane-wave PAW DFT in our DFT code, with a smooth cutoff about 450 eV, Gaussian smearing of 0.01 eV, a dipole correction and a search for lower electronic states at each minimum and top. Structures, and every value that names no other method, are from r²SCAN+rVV10 on Γ alone, at its own lattice constant. The values of HSE06+rVV10, rev-vdW-DF2, RPBE are single points at those structures, and not their own minima or saddles. HSE06's rVV10 has our DFT code's own fitted damping. RPBE has no dispersion. Each value under energies includes the change that r²SCAN+rVV10 gave on a Γ-centred 3×3 k-mesh. The periodic cell is neutral, with one guest, and the sheet free-standing, with no substrate, metal film or field. Energies are static, with no zero-point or thermal terms, and with collinear spin and no spin–orbit coupling.", "search": "The learned potential PET-MAD-S 1.6 proposed the structures: it dropped the atom on up to ten spots of each face (or of one, where they're alike) and put it at 16 random places in the sheet, all within 2.5 Å of the defect's middle, and relaxed 13 ways through, of which 3 had their minima relaxed in DFT. The minima and tops given here were then relaxed in r²SCAN+rVV10, with every atom free and the cell fixed, the tops by a climbing elastic band. The atom was also dropped into the widest channel in r²SCAN+rVV10 itself. The path is the lowest over all those hops, which may be joined through copies by symmetry. Hops that looked far lower than the highest weren't climbed. No path was tried on which the atom stays behind in place of one of the sheet's, so a lower route may exist.", "lab_check": "The barriers are unchecked, as we found no measured one for a metal's passage through a known opening. Against related measurements, mostly on supported sheets or bulk crystals, r²SCAN+rVV10 missed two of our marks. Taking a top under the free atom's energy plus 0.3 eV as passable, it gave 4 of 5 reported outcomes (3 of them inferred with DFT's help), but not the only one that was blocked, Au at bilayer silica. For K on graphene it gave a binding 46% (0.46 eV) stronger, and a height just over 7% lower, than those on graphite, against marks of 25% and 7%. It met our marks on 6 bond lengths in graphene's holes (1.2% off on average; 4 are EXAFS fits of N-doped carbon powders) and on adatoms' sites and magnetism (5 of 6 right, but not Co's site).", "known_errors": "The search can miss a lower path or minimum. A second one, with other random starts and twice the effort, moved 5 of 58 random cases' barriers by over 0.1 eV: one down by 0.4 eV (53%), and four up by 8 to 14%. Another learned potential led DFT to a barrier over 0.1 eV lower in 2 of 27 (by 4 to 5%), and to such a deeper minimum in 1 of 28 (by 7% of its binding). Cells about twice as large moved 10 barriers by 0.05 eV on average (1.5% of their mean, but 45% of the smallest), and their binding energies by up to 7%, though the cases that depend most on the k-mesh weren't among them. In 4 cases VASP, on the same structures, differed by up to 0.02 eV in the barrier (at most 8%) and up to 0.13 eV in the binding energy (29% of that one).", "definitions": "A minimum counts if the guest has pulled none of the sheet's atoms from its place and lies within 3.3 Å of the defect's axis, or else only where no other was found. A landing is the lowest such one that an atom dropped from that side relaxed into, which can lie within the sheet, or at which the proposed paths stopped at over 2.2 Å from the middle on that side, if the way from there has the same top. A barrier is the path's top over that landing, so it leaves out the energy to get away again afterwards. The binding energy is the free atom's and the empty sheet's, less that of the deepest minimum that counts, which needn't lie on the path. A height is over the sheet's middle plane, as that lies about the atom. The solid metal is fcc Ca.", "empty_sheet": {"cell": "W27Se52", "unstrained_lattice_constant_A": 3.299, "faces_are_alike": true, "widest_straight_channel_radius_to_the_nuclei_A": 1.79, "cell_moment_muB": {"r²SCAN+rVV10": 0.0, "HSE06+rVV10": 0.0, "rev-vdW-DF2": 0.0, "RPBE": 0.0}, "highest_filled_and_lowest_empty_level_from_the_upper_vacuum_eV": {"r²SCAN+rVV10": [-5.39, -4.09], "HSE06+rVV10": [-5.62, -3.93]}, "about": "This is the lowest form that was found from starts near the plain cut. One whose atoms have hopped to other sites could be lower.", "largest_move_as_the_opening_relaxed_A": 0.29}, "free_atom_moment_muB": {"r²SCAN+rVV10": 0.0, "HSE06+rVV10": 0.0, "rev-vdW-DF2": 0.0, "RPBE": 0.0}, "energies": {"barrier_from_above_eV": {"r²SCAN+rVV10": 4.34, "HSE06+rVV10": 4.07, "rev-vdW-DF2": 4.44, "RPBE": 4.74}, "binding_energy_eV": {"r²SCAN+rVV10": 3.18, "HSE06+rVV10": 3.05, "rev-vdW-DF2": 2.7, "RPBE": 2.12}, "top_over_the_free_atom_eV": {"r²SCAN+rVV10": 1.16, "HSE06+rVV10": 1.02, "rev-vdW-DF2": 1.75, "RPBE": 2.62}, "deepest_minimum_over_the_solid_metal_eV": {"r²SCAN+rVV10": -0.94}, "top_over_the_solid_metal_eV": {"r²SCAN+rVV10": 3.4}, "deepest_minimum_over_an_adatom_on_the_perfect_sheet_eV": {"r²SCAN+rVV10": -2.21, "HSE06+rVV10": -2.3, "rev-vdW-DF2": -2.05, "RPBE": -2.06}, "top_over_an_adatom_on_the_perfect_sheet_eV": {"r²SCAN+rVV10": 2.13, "HSE06+rVV10": 1.77, "rev-vdW-DF2": 2.39, "RPBE": 2.68}}, "agreement": {"barrier_from_above": "The 4 functionals span 0.67 eV (15% of r²SCAN+rVV10's value), and agree on the sign.", "binding_energy": "The 4 functionals span 1.06 eV (33% of r²SCAN+rVV10's value), and agree on the sign.", "top_over_the_free_atom": "The 4 functionals span 1.60 eV (138% of r²SCAN+rVV10's value), and agree on the sign."}, "rates": {"about": "log₁₀ of the passages a second of an atom at the upper landing, by Arrhenius's law with an assumed, and not calculated, attempt frequency of 10¹³ per second. It leaves out getting away on the far side, and the atom's leaving by easier ways.", "at_100_C": {"r²SCAN+rVV10": -45.6, "HSE06+rVV10": -42.0, "rev-vdW-DF2": -47.0, "RPBE": -51.0, "spread_in_decades": 9.0}, "at_400_C": {"r²SCAN+rVV10": -19.5, "HSE06+rVV10": -17.5, "rev-vdW-DF2": -20.2, "RPBE": -22.5, "spread_in_decades": 5.0}}, "landing_from_above": {"height_A": 2.61, "nearest_neighbours_A": {"W": [3.07, 3.15, 3.15], "Se": [3.15]}, "guest_hirshfeld_moment_muB": 0.0, "guest_bader_charge_e": 1.45, "largest_move_of_a_sheet_atom_A": 0.19, "cell_moment_muB": {"r²SCAN+rVV10": 0.0, "HSE06+rVV10": 0.0, "rev-vdW-DF2": 0.0, "RPBE": 0.0}, "highest_filled_and_lowest_empty_level_from_the_upper_vacuum_eV": {"r²SCAN+rVV10": [-4.19, -3.39], "HSE06+rVV10": [-4.45, -3.21]}}, "top_of_the_path": {"height_A": 0.01, "nearest_neighbours_A": {"W": [2.58, 2.8, 2.8, 3.52, 3.52], "Se": [3.13, 3.13, 3.14, 3.14]}, "guest_hirshfeld_moment_muB": 0.0, "guest_bader_charge_e": 1.22, "sheet_bonds_opened": ["W–W from 2.80 to 5.22 Å", "W–W from 2.80 to 5.22 Å"], "sheet_bonds_made": ["Se–W from 4.40 to 2.61 Å", "Se–W from 4.40 to 2.62 Å"], "largest_move_of_a_sheet_atom_A": 1.98, "cell_moment_muB": {"r²SCAN+rVV10": 0.0, "HSE06+rVV10": 0.0, "rev-vdW-DF2": 0.0, "RPBE": 0.0}, "highest_filled_and_lowest_empty_level_from_the_upper_vacuum_eV": {"r²SCAN+rVV10": [-4.94, -4.31], "HSE06+rVV10": [-5.28, -4.27]}, "energy_of_bending_the_sheet_alone_eV": 4.7}, "path": {"about": "From above to below, in r²SCAN+rVV10, without the finer mesh. Energies count from the landing from above, and the images' include the smearing's entropy.", "steps": [{"minimum_eV": 0.0, "height_A": 2.61, "nearest_neighbours_A": {"W": [3.07, 3.15, 3.15], "Se": [3.15]}}, {"hop": "climbed", "top_eV": 4.25, "images_height_A": [2.61, 2.33, 2.16, 1.15, 0.01, -1.15, -2.09, -2.34, -2.61], "images_eV": [0.0, 1.2, 2.59, 3.67, 4.25, 3.67, 2.63, 1.26, 0.0], "images_cell_moment_muB": [0.0, 0.0, 0.0, 0.0, 0.0, 0.0, 0.0, 0.0, 0.0]}, {"minimum_eV": 0.0, "height_A": -2.61, "nearest_neighbours_A": {"W": [3.07, 3.15, 3.15], "Se": [3.15]}}], "crosses_this_far_from_the_axis_A": 1.0, "higher_paths_tops_eV": [4.95, 5.09]}, "structures": {"about": "Cartesian positions in Å, from r²SCAN+rVV10, of the guest and of 24 of the sheet's atoms about its way.", "cell": [[14.846, 8.572, 0.0], [-14.846, 8.572, 0.0], [0.0, 0.0, 17.0]], "empty": ["W 3.25 -1.87 0.00", "W 1.40 0.81 0.00", "Se 3.16 0.02 1.65", "Se 3.16 0.02 -1.65", "W 4.89 0.95 0.00", "W -1.40 0.81 0.00", "W -3.27 3.76 0.00", "Se -1.59 2.73 1.65", "Se -1.59 2.73 -1.65", "W 0.00 3.75 0.00", "Se 1.59 2.73 1.65", "Se 1.59 2.73 -1.65", "W 3.27 3.76 0.00", "Se 4.93 2.85 1.66", "Se 4.93 2.85 -1.66", "W -3.25 -1.87 0.00", "Se -1.56 -2.74 1.65", "Se -1.56 -2.74 -1.65", "W 1.62 -4.71 0.00", "W 0.00 -1.62 0.00", "Se 1.56 -2.74 1.65", "Se 1.56 -2.74 -1.65", "Se -3.16 0.02 1.65", "Se -3.16 0.02 -1.65"], "landing_from_above": ["Ca 0.20 0.10 2.59", "W 3.28 -1.84 -0.01", "W 1.50 0.88 -0.08", "Se 3.19 0.04 1.64", "Se 3.24 0.02 -1.69", "W 4.92 0.97 -0.01", "W -1.48 0.65 -0.02", "W -3.24 3.74 0.01", "Se -1.54 2.67 1.64", "Se -1.56 2.70 -1.64", "W 0.05 3.77 -0.02", "Se 1.63 2.76 1.64", "Se 1.64 2.81 -1.69", "W 3.30 3.78 -0.01", "Se 4.95 2.86 1.66", "Se 4.96 2.86 -1.68", "W -3.31 -1.91 -0.01", "Se -1.64 -2.77 1.68", "Se -1.63 -2.79 -1.69", "W 1.61 -4.68 0.01", "W -0.18 -1.62 -0.02", "Se 1.54 -2.67 1.64", "Se 1.56 -2.71 -1.64", "Se -3.20 -0.04 1.68", "Se -3.22 -0.02 -1.69"], "top_of_the_path": ["Ca 0.89 0.51 0.01", "W 3.39 -1.95 0.00", "W 3.12 1.80 0.00", "Se 3.48 -0.05 1.68", "Se 3.47 -0.05 -1.68", "W 5.36 0.69 0.00", "W -1.91 0.41 0.00", "W -3.19 3.63 0.00", "Se -1.49 2.48 1.59", "Se -1.49 2.48 -1.59", "W 0.01 3.92 0.00", "Se 1.69 3.04 1.68", "Se 1.69 3.03 -1.68", "W 3.28 4.30 0.00", "Se 4.91 2.83 1.61", "Se 4.90 2.83 -1.61", "W -3.52 -2.03 0.00", "Se -1.89 -2.91 1.76", "Se -1.89 -2.91 -1.76", "W 1.55 -4.57 0.00", "W -0.60 -1.86 0.00", "Se 1.40 -2.53 1.59", "Se 1.40 -2.53 -1.59", "Se -3.47 -0.18 1.76", "Se -3.47 -0.18 -1.76"]}, "run_times": ["relaxation with r²SCAN+rVV10 in our DFT code (3 atoms): 8 s on 8 vCPUs (AMD EPYC).", "starting structures, relaxed by the learned potential PET-MAD-S 1.6 (79 atoms): 44 s on 4 vCPUs (AMD EPYC).", "r²SCAN+rVV10 relaxations in our DFT code, with searches for lower electronic states, 21 runs (79 to 80 atoms): 139 to 789 s each on 16 vCPUs (AMD EPYC).", "a search for resting places and paths, by the learned potential PET-MAD-S 1.6 (80 atoms): 1,117 s on 8 vCPUs (Intel Xeon).", "r²SCAN+rVV10 climbing elastic band in our DFT code, with a search for lower electronic states at its top, 6 runs (80 atoms): 1,404 to 5,437 s each on 16 vCPUs (AMD EPYC).", "single points in our DFT code, with searches for lower electronic states, by r²SCAN+rVV10, rev-vdW-DF2, RPBE, 4 runs (1 to 80 atoms): 50 to 3,152 s each on 16 vCPUs (AMD EPYC, Intel Xeon).", "HSE06+rVV10 single point in our DFT code, started from r²SCAN+rVV10's, with searches for lower electronic states, 2 runs (80 atoms): 2,235 to 4,741 s each on 16 vCPUs (AMD EPYC, Intel Xeon).", "single points in our DFT code, with searches for lower electronic states, by r²SCAN+rVV10 (79 atoms): 1,078 s on 16 vCPUs (Intel Xeon).", "HSE06+rVV10 single point in our DFT code, started from r²SCAN+rVV10's, with searches for lower electronic states (1 atoms): 21 s on one H100.", "HSE06+rVV10 single point in our DFT code, started from r²SCAN+rVV10's, with searches for lower electronic states (79 atoms): 45 s on one H200.", "r²SCAN+rVV10 relaxation of the solid metal in our DFT code (1 atoms): 23 s on 8 vCPUs (AMD EPYC)."]}